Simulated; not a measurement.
{"formula": "Ba2Zn6GaAl", "space_group": "C2/m", "property": "electric field gradients and quadrupole couplings", "method": {"name": "r²SCAN", "program": "dft", "known_error": "In our tests on 74 crystals, 83 quadrupole couplings of various elements lay typically 10% from the measured ones, and within 25% four times in five, though small ones can be far off."}, "notes": ["The gradients are for atoms at rest. Vzz is the tensor's principal value of largest size. A coupling is the size of eQVzz/h, for the isotope's tabulated quadrupole moment Q (Stone, IAEA, INDC(NDS)-0833, 2021). A site's number counts its element's sites in the structure's order."], "caution": "Some of these results are doubtful; see the notes after them.", "structure": {"cell": {"a": 13.027, "b": 5.42, "c": 8.613, "beta": 131.55}, "sites": [["Ba", "4i", 0.2531, 0, 0.8196], ["Zn", "4i", 0.2524, 0, 0.4142], ["Zn", "8j", 0.0394, 0.246, 0.2896], ["Ga", "2a", 0, 0, 0], ["Al", "2d", 0, 0.5, 0.5]], "relaxed_in": "r²SCAN", "starting_structure": "a calculated one from the Alexandria database"}, "values": {"sites": {"Ba": {"Vzz_1e21_V_per_m2": -6.68, "asymmetry": 0.39, "isotope": "137Ba", "quadrupole_coupling_size_MHz": 38.1, "highest_NQR_line_MHz": 19.6}, "Zn1": {"Vzz_1e21_V_per_m2": -3.13, "asymmetry": 0.35, "isotope": "67Zn", "quadrupole_coupling_size_MHz": 9.22, "highest_NQR_line_MHz": 2.7}, "Zn2": {"Vzz_1e21_V_per_m2": -2.11, "asymmetry": 0.48, "isotope": "67Zn", "quadrupole_coupling_size_MHz": 6.21, "highest_NQR_line_MHz": 1.79}, "Ga": {"Vzz_1e21_V_per_m2": 3.79, "asymmetry": 0.57, "isotope": "69Ga", "quadrupole_coupling_size_MHz": 15.7, "highest_NQR_line_MHz": 8.24}, "Al": {"Vzz_1e21_V_per_m2": 0.87, "asymmetry": 0.43, "Vzz_axis": "at 74° to its shortest bond (to Zn)", "isotope": "27Al", "quadrupole_coupling_size_MHz": 3.09, "highest_NQR_line_MHz": 0.897}}}, "ground_state": {"method": "r²SCAN", "program": "dft", "energy_above_hull_meV_per_atom": 91, "magnetic_order": "none"}, "notes_on_the_results": {"notes": ["By Löwdin's projections, Al's p orbital along the axis of Vzz holds 0.99 electrons, and the two across it 1.05 each on average. These counts move charge from anions to cations, so they compare only between sites with like neighbours, and to about 0.03 electron. In our tests an imbalance of under 0.2 electron followed the gradient poorly.", "At Ba, Zn1, Zn2 and Ga, a coarser mesh of k-points may change the gradient by up to a quarter, or by 0.04 × 10²¹ V/m² where it is small."]}, "run_times": {"this_property": ["r²SCAN single point with electric field gradients, 2 runs (10 atoms): 26 s (864 k-points) and 38 s (1,792 k-points) on 16 vCPUs (AMD EPYC).", "r²SCAN single point (10 atoms, 400 k-points): 19 s on 16 vCPUs (AMD EPYC).", "Together these used 22 vCPU-minutes."]}}